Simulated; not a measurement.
{"material": "Ag(111) on ZnO(11−20) (wurtzite structure)", "family": "metal films on oxides and halides", "design": {"metal": "Ag(111)", "substrate": "ZnO(11-20)"}, "interface": "Ag(111) on ZnO(11−20) (wurtzite structure)", "metal_structure": "fcc", "model": "A clean film on a clean face, at 0 K. It is strained to a common cell with at least six of its atoms to a layer, and never to a smaller one or a multiple of that, even where the two lattices match, so it usually meets the face at many different sites. The work of adhesion is the work to part them, or twice the metal's surface energy if that is less. The contact angle follows from it by the Young–Dupré equation.", "method": "r²SCAN+rVV10 with PAW at 450 eV, in the DFT code. The learned potential PET-MAD searched for the face's reconstruction and the film's placing, and DFT relaxed the lowest that it found, with the ceramic's lower half held and the film's outer layers rigid. There is no dipole correction. Each material's crystal and surface energy, and an insulator's band edges, were calculated once beforehand, and aren't among this design's timed runs.", "check_against_measurements": {"summary": "The work of adhesion was compared with published wetting, mostly read at second hand (Harding 1970, Ogino 1973, Li 1992, Gladkikh 2015, and others). Nearly all is of liquid drops, whose works were divided by 0.78, the median ratio of the liquids' measured tensions to the calculated surface energies. On 46 pairs, changes were 0.73 J/m² off, against 0.84 for predicting none, but changes of substrate alone were no better than predicting none, and Fe, Co and Ni on silica came out about 1 J/m² too low. So the least change is supported only for a change of metal. A single contact angle, fitted to all pairs, does better, at 0.60. Pairs that reacted in the laboratory were left out, though some are allowed here, such as Ti on MgO. The angle was not scored, and the height and the barrier are unchecked. Three pairs that were found later, on Y₂O₃ and BaTiO₃, were missed by 0.4 to 0.6 J/m², and leave those figures nearly as they are. Only 16 of the listed crystals were compared, so the rest are unchecked, as are films of Sb, Bi and compounds.", "properties": {"work of adhesion": {"bar": "missed, with an error in a change of 0.73 J/m² where at most 0.45 was allowed, and 73% of signs right where 80% were needed", "least_change_taken_as_resolved": "0.8 J/m²"}}, "failed": {"a work of adhesion's change between two substrates": "an error in a change of 0.68 J/m², against a bar of 0.45 and 0.60 for predicting no change"}}, "known_limit": "The work to part is the strained film's, while the metal's surface energy is the unstrained one. The contact angle, the cap on the work of adhesion and any interface energy therefore mix the two, and may be biased where the strain changes the film's area by over 5%, as it does in this cell. The size of that bias wasn't calculated.", "warnings": ["A barrier below about 1 eV may be no barrier at all, since r²SCAN's Fermi level stops near its own conduction edge, which lies up to 0.8 eV below HSE06's."], "work_of_adhesion_J_per_m2": 1.09, "work_to_part_J_per_m2": 1.09, "work_to_part_before_sides_relax_J_per_m2": 1.33, "work_to_part_by_PET_MAD_J_per_m2": 0.68, "given_back_as_sides_relax_J_per_m2": {"film": 0.05, "ceramic": 0.19}, "contact_angle_degrees": 97, "metal_surface_energy_J_per_m2": 1.24, "ceramic_surface_energy_mean_of_both_faces_J_per_m2": 1.36, "first_layer_above_highest_ceramic_atom_angstrom": 2.26, "first_layer_to_nearest_ceramic_atom": {"Ag–Zn": {"least_angstrom": 2.64, "mean_angstrom": 2.85, "film_atoms": 17, "film_atoms_near_the_least": 14, "near_means_within_angstrom": 0.35}, "Ag–O": {"least_angstrom": 2.36, "mean_angstrom": 2.78, "film_atoms": 17, "film_atoms_near_the_least": 9, "near_means_within_angstrom": 0.35}}, "in_the_top_angstrom_of_a_cell_of_the_bare_face": "2 O and 2 Zn", "area_angstrom2": 116.1, "film_principal_strains": [0.0061, -0.0562], "angle_as_laid_between_film_shortest_in_plane_bond_and_face_shortest_repeat_degrees": 6.8, "k_mesh": [4, 2, 1], "electron_barrier_with_HSE06_edges_eV": 0.36, "ceramic_HSE06_gap_on_its_mesh_eV": 2.56, "barrier_range_over_the_middle_atoms_eV": 0.14, "barrier_definition": "The bulk's HSE06 conduction edge, lined up on the electrostatic potential at the slab's middle atoms, less the slab's r²SCAN+rVV10 Fermi level. The range is the span of those atoms' line-ups. That span is between single sites of a thin, relaxed slab, and isn't the mean's error. In 173 test designs the innermost atoms alone moved the mean by at most about 0.25 eV.", "bulk_HSE06_and_r2SCAN_edges_seconds_on_16_CPUs": 14, "structure_relaxed_by_PET_MAD": {"cell_angstrom": [[-5.586, 5.195, 0.0], [-11.172, -10.391, 0.0], [0.0, 0.0, 28.617]], "elements": ["Zn", "Zn", "Zn", "Zn", "Zn", "Zn", "Zn", "Zn", "O", "O", "O", "O", "O", "O", "O", "O", "Zn", "Zn", "Zn", "Zn", "Zn", "Zn", "Zn", "Zn", "O", "O", "O", "O", "O", "O", "O", "O", "Zn", "Zn", "Zn", "Zn", "Zn", "Zn", "Zn", "Zn", "O", "O", "O", "O", "O", "O", "O", "O", "Zn", "Zn", "Zn", "Zn", "O", "O", "O", "O", "Zn", "Zn", "Zn", "Zn", "O", "O", "O", "O", "Zn", "Zn", "Zn", "Zn", "O", "O", "O", "O", "Zn", "Zn", "Zn", "Zn", "O", "O", "O", "O", "Zn", "Zn", "Zn", "Zn", "Zn", "Zn", "Zn", "Zn", "O", "O", "O", "O", "O", "O", "O", "O", "Ag", "Ag", "Ag", "Ag", "Ag", "Ag", "Ag", "Ag", "Ag", "Ag", "Ag", "Ag", "Ag", "Ag", "Ag", "Ag", "Ag", "Ag", "Ag", "Ag", "Ag", "Ag", "Ag", "Ag", "Ag", "Ag", "Ag", "Ag", "Ag", "Ag", "Ag", "Ag", "Ag", "Ag", "Ag", "Ag", "Ag", "Ag", "Ag", "Ag", "Ag", "Ag", "Ag", "Ag", "Ag", "Ag", "Ag", "Ag", "Ag", "Ag", "Ag", "Ag", "Ag", "Ag", "Ag", "Ag", "Ag", "Ag", "Ag", "Ag", "Ag", "Ag", "Ag", "Ag", "Ag", "Ag", "Ag", "Ag"], "positions_angstrom": [[-9.097, -0.114, 5.737], [-9.097, -5.309, 5.737], [-14.683, -5.309, 5.737], [-3.511, -0.114, 5.737], [-7.66, -2.711, 5.732], [-13.246, -2.711, 5.732], [-13.246, -7.906, 5.732], [-7.66, 2.484, 5.732], [-9.349, -1.941, 5.5], [-9.349, -7.137, 5.5], [-3.763, 3.254, 5.5], [-3.763, -1.941, 5.5], [-7.411, -4.538, 5.5], [-12.997, -4.538, 5.5], [-1.825, 0.658, 5.5], [-7.411, 0.658, 5.5], [-6.493, 0.022, 7.08], [-6.493, -5.173, 7.08], [-12.079, -5.173, 7.08], [-0.907, 0.022, 7.08], [-10.267, -2.575, 7.082], [-10.267, -7.77, 7.082], [-4.68, 2.621, 7.082], [-4.68, -2.575, 7.082], [-6.534, -1.95, 7.118], [-12.12, -1.95, 7.118], [-12.12, -7.146, 7.118], [-6.534, 3.245, 7.118], [-10.225, -4.547, 7.119], [-15.811, -4.547, 7.119], [-4.639, 0.648, 7.119], [-10.225, 0.648, 7.119], [-9.31, -0.002, 8.748], [-9.31, -5.197, 8.748], [-14.896, -5.197, 8.748], [-3.724, -0.002, 8.748], [-7.448, -2.6, 8.748], [-13.034, -2.6, 8.748], [-13.034, -7.795, 8.748], [-7.448, 2.596, 8.748], [-9.31, -1.973, 8.748], [-9.31, -7.169, 8.748], [-3.724, 3.222, 8.748], [-3.724, -1.973, 8.748], [-7.448, -4.571, 8.748], [-13.034, -4.571, 8.748], [-1.862, 0.624, 8.748], [-7.448, 0.624, 8.748], [-6.522, 0.004, 10.361], [-6.506, -5.193, 10.342], [-12.106, -5.204, 10.342], [-0.948, -0.004, 10.362], [-6.52, -1.977, 10.377], [-12.107, -1.976, 10.38], [-12.116, -7.178, 10.387], [-6.526, 3.213, 10.382], [-10.24, -2.596, 10.348], [-10.249, -7.8, 10.345], [-4.656, 2.597, 10.355], [-4.65, -2.593, 10.357], [-10.245, -4.572, 10.363], [-15.838, -4.579, 10.362], [-4.653, 0.62, 10.375], [-10.228, 0.624, 10.375], [-9.293, 0.009, 12.0], [-9.301, -5.208, 11.965], [-14.915, -5.211, 11.977], [-3.733, 0.006, 12.002], [-9.298, -1.966, 11.984], [-9.313, -7.176, 11.99], [-3.734, 3.212, 12.012], [-3.722, -1.969, 12.003], [-7.438, -2.604, 11.999], [-13.042, -2.6, 11.996], [-13.043, -7.789, 12.022], [-7.447, 2.595, 12.013], [-7.45, -4.579, 11.984], [-13.06, -4.569, 11.97], [-1.873, 0.632, 12.006], [-7.431, 0.618, 12.025], [-6.487, -0.049, 13.597], [-6.463, -5.265, 13.5], [-12.059, -5.221, 13.478], [-0.931, -0.015, 13.576], [-10.284, -2.638, 13.499], [-10.304, -7.832, 13.521], [-4.716, 2.564, 13.565], [-4.681, -2.619, 13.56], [-6.529, -1.988, 13.611], [-12.115, -1.996, 13.615], [-12.104, -7.14, 13.607], [-6.522, 3.243, 13.595], [-10.255, -4.556, 13.519], [-15.851, -4.561, 13.547], [-4.664, 0.63, 13.597], [-10.276, 0.65, 13.543], [-19.815, -5.18, 15.613], [-22.78, -1.23, 15.994], [-20.145, -2.441, 15.969], [-22.079, -6.737, 15.999], [-25.066, -2.745, 15.712], [-22.448, -3.984, 15.992], [-24.393, -8.254, 15.619], [-21.748, -9.51, 15.926], [-24.721, -5.498, 15.938], [-26.68, -9.809, 15.841], [-24.083, -10.995, 15.995], [-26.978, -7.053, 16.046], [-29.026, -11.311, 15.982], [-26.35, -12.552, 16.048], [-29.342, -8.545, 15.721], [-28.717, -14.054, 15.922], [-31.628, -10.1, 15.692], [-20.808, -3.967, 18.337], [-18.219, -5.162, 18.307], [-21.158, -1.195, 18.335], [-23.113, -5.482, 18.376], [-20.472, -6.711, 18.282], [-23.461, -2.727, 18.351], [-25.398, -7.016, 18.352], [-22.805, -8.242, 18.311], [-25.75, -4.252, 18.326], [-27.744, -8.551, 18.317], [-25.116, -9.736, 18.282], [-28.042, -5.78, 18.376], [-30.063, -10.038, 18.237], [-27.398, -11.274, 18.362], [-24.747, -12.504, 18.378], [-29.692, -12.8, 18.379], [-27.074, -14.05, 18.341], [-21.838, -2.704, 20.764], [-19.209, -3.927, 20.764], [-16.58, -5.149, 20.764], [-24.138, -4.232, 20.764], [-21.509, -5.455, 20.764], [-18.88, -6.677, 20.764], [-26.438, -5.76, 20.764], [-23.809, -6.983, 20.764], [-21.18, -8.205, 20.764], [-28.738, -7.288, 20.764], [-26.109, -8.511, 20.764], [-23.481, -9.733, 20.764], [-31.038, -8.817, 20.764], [-28.41, -10.039, 20.764], [-25.781, -11.262, 20.764], [-30.71, -11.567, 20.764], [-28.081, -12.79, 20.764], [-19.866, -5.353, 23.117], [-22.823, -1.38, 23.117], [-20.195, -2.602, 23.117], [-22.166, -6.881, 23.117], [-25.124, -2.908, 23.117], [-22.495, -4.13, 23.117], [-24.466, -8.409, 23.117], [-21.838, -9.632, 23.117], [-24.795, -5.658, 23.117], [-26.767, -9.937, 23.117], [-24.138, -11.16, 23.117], [-27.095, -7.187, 23.117], [-29.067, -11.465, 23.117], [-26.438, -12.688, 23.117], [-29.395, -8.715, 23.117], [-28.738, -14.216, 23.117], [-31.696, -10.243, 23.117]]}, "structure_relaxed_by_DFT": {"cell_angstrom": [[-5.586, 5.195, 0.0], [-11.172, -10.391, 0.0], [0.0, 0.0, 28.617]], "elements": ["Zn", "Zn", "Zn", "Zn", "Zn", "Zn", "Zn", "Zn", "O", "O", "O", "O", "O", "O", "O", "O", "Zn", "Zn", "Zn", "Zn", "Zn", "Zn", "Zn", "Zn", "O", "O", "O", "O", "O", "O", "O", "O", "Zn", "Zn", "Zn", "Zn", "Zn", "Zn", "Zn", "Zn", "O", "O", "O", "O", "O", "O", "O", "O", "Zn", "Zn", "Zn", "Zn", "O", "O", "O", "O", "Zn", "Zn", "Zn", "Zn", "O", "O", "O", "O", "Zn", "Zn", "Zn", "Zn", "O", "O", "O", "O", "Zn", "Zn", "Zn", "Zn", "O", "O", "O", "O", "Zn", "Zn", "Zn", "Zn", "Zn", "Zn", "Zn", "Zn", "O", "O", "O", "O", "O", "O", "O", "O", "Ag", "Ag", "Ag", "Ag", "Ag", "Ag", "Ag", "Ag", "Ag", "Ag", "Ag", "Ag", "Ag", "Ag", "Ag", "Ag", "Ag", "Ag", "Ag", "Ag", "Ag", "Ag", "Ag", "Ag", "Ag", "Ag", "Ag", "Ag", "Ag", "Ag", "Ag", "Ag", "Ag", "Ag", "Ag", "Ag", "Ag", "Ag", "Ag", "Ag", "Ag", "Ag", "Ag", "Ag", "Ag", "Ag", "Ag", "Ag", "Ag", "Ag", "Ag", "Ag", "Ag", "Ag", "Ag", "Ag", "Ag", "Ag", "Ag", "Ag", "Ag", "Ag", "Ag", "Ag", "Ag", "Ag", "Ag", "Ag"], "positions_angstrom": [[-9.097, -0.114, 5.737], [-9.097, -5.309, 5.737], [-14.683, -5.309, 5.737], [-3.511, -0.114, 5.737], [-7.66, -2.711, 5.732], [-13.246, -2.711, 5.732], [-13.246, -7.906, 5.732], [-7.66, 2.484, 5.732], [-9.349, -1.941, 5.5], [-9.349, -7.137, 5.5], [-3.763, 3.254, 5.5], [-3.763, -1.941, 5.5], [-7.411, -4.538, 5.5], [-12.997, -4.538, 5.5], [-1.825, 0.658, 5.5], [-7.411, 0.658, 5.5], [-6.493, 0.022, 7.08], [-6.493, -5.173, 7.08], [-12.079, -5.173, 7.08], [-0.907, 0.022, 7.08], [-10.267, -2.575, 7.082], [-10.267, -7.77, 7.082], [-4.68, 2.621, 7.082], [-4.68, -2.575, 7.082], [-6.534, -1.95, 7.118], [-12.12, -1.95, 7.118], [-12.12, -7.146, 7.118], [-6.534, 3.245, 7.118], [-10.225, -4.547, 7.119], [-15.811, -4.547, 7.119], [-4.639, 0.648, 7.119], [-10.225, 0.648, 7.119], [-9.31, -0.002, 8.748], [-9.31, -5.197, 8.748], [-14.896, -5.197, 8.748], [-3.724, -0.002, 8.748], [-7.448, -2.6, 8.748], [-13.034, -2.6, 8.748], [-13.034, -7.795, 8.748], [-7.448, 2.596, 8.748], [-9.31, -1.973, 8.748], [-9.31, -7.169, 8.748], [-3.724, 3.222, 8.748], [-3.724, -1.973, 8.748], [-7.448, -4.571, 8.748], [-13.034, -4.571, 8.748], [-1.862, 0.624, 8.748], [-7.448, 0.624, 8.748], [-6.516, -0.002, 10.363], [-6.502, -5.199, 10.348], [-12.107, -5.204, 10.351], [-0.943, -0.007, 10.366], [-6.514, -1.978, 10.356], [-12.109, -1.978, 10.366], [-12.119, -7.177, 10.374], [-6.525, 3.213, 10.365], [-10.244, -2.604, 10.349], [-10.254, -7.802, 10.345], [-4.659, 2.593, 10.356], [-4.649, -2.603, 10.36], [-10.246, -4.576, 10.352], [-15.837, -4.578, 10.35], [-4.649, 0.619, 10.362], [-10.225, 0.619, 10.364], [-9.283, 0.008, 12.002], [-9.308, -5.204, 11.978], [-14.924, -5.209, 11.984], [-3.725, 0.001, 11.996], [-9.288, -1.964, 11.958], [-9.319, -7.172, 11.975], [-3.741, 3.213, 11.998], [-3.716, -1.972, 11.983], [-7.429, -2.605, 11.986], [-13.044, -2.588, 12.002], [-13.05, -7.784, 12.023], [-7.441, 2.591, 12.009], [-7.454, -4.58, 11.968], [-13.071, -4.559, 11.952], [-1.864, 0.635, 11.99], [-7.417, 0.614, 12.014], [-6.481, -0.048, 13.598], [-6.487, -5.235, 13.515], [-12.087, -5.181, 13.487], [-0.959, -0.004, 13.593], [-10.271, -2.608, 13.484], [-10.337, -7.837, 13.478], [-4.72, 2.553, 13.544], [-4.652, -2.616, 13.558], [-6.508, -1.993, 13.584], [-12.105, -1.98, 13.602], [-12.109, -7.111, 13.589], [-6.517, 3.246, 13.58], [-10.277, -4.53, 13.508], [-15.863, -4.56, 13.548], [-4.641, 0.621, 13.596], [-10.28, 0.649, 13.527], [-19.788, -5.167, 15.572], [-22.745, -1.208, 15.978], [-20.124, -2.431, 15.932], [-22.053, -6.705, 15.977], [-25.046, -2.726, 15.682], [-22.442, -3.957, 15.979], [-24.377, -8.234, 15.537], [-21.738, -9.478, 15.919], [-24.706, -5.484, 15.905], [-26.652, -9.782, 15.831], [-24.065, -10.972, 15.986], [-26.966, -7.023, 16.007], [-28.993, -11.298, 15.971], [-26.336, -12.531, 15.998], [-29.318, -8.529, 15.725], [-28.7, -14.038, 15.909], [-31.595, -10.081, 15.677], [-20.796, -3.968, 18.28], [-18.214, -5.161, 18.26], [-21.146, -1.2, 18.286], [-23.106, -5.48, 18.32], [-20.465, -6.712, 18.242], [-23.458, -2.724, 18.306], [-25.386, -7.017, 18.286], [-22.804, -8.238, 18.257], [-25.738, -4.252, 18.28], [-27.734, -8.549, 18.26], [-25.106, -9.737, 18.26], [-28.029, -5.781, 18.325], [-30.053, -10.04, 18.212], [-27.385, -11.279, 18.308], [-24.737, -12.507, 18.314], [-29.683, -12.802, 18.327], [-27.062, -14.05, 18.278], [-21.853, -2.703, 20.672], [-19.224, -3.926, 20.672], [-16.596, -5.148, 20.672], [-24.153, -4.231, 20.672], [-21.525, -5.454, 20.672], [-18.896, -6.676, 20.672], [-26.454, -5.759, 20.672], [-23.825, -6.982, 20.672], [-21.196, -8.204, 20.672], [-28.754, -7.287, 20.672], [-26.125, -8.51, 20.672], [-23.496, -9.732, 20.672], [-31.054, -8.816, 20.672], [-28.425, -10.038, 20.672], [-25.796, -11.26, 20.672], [-30.725, -11.566, 20.672], [-28.097, -12.788, 20.672], [-19.882, -5.352, 23.024], [-22.839, -1.379, 23.024], [-20.21, -2.601, 23.024], [-22.182, -6.88, 23.024], [-25.139, -2.907, 23.024], [-22.51, -4.129, 23.024], [-24.482, -8.408, 23.024], [-21.853, -9.63, 23.024], [-24.811, -5.657, 23.024], [-26.782, -9.936, 23.024], [-24.153, -11.158, 23.024], [-27.111, -7.186, 23.024], [-29.082, -11.464, 23.024], [-26.454, -12.687, 23.024], [-29.411, -8.714, 23.024], [-28.754, -14.215, 23.024], [-31.711, -10.242, 23.024]]}, "run_times": ["search of a film's placings with PET-MAD (164 atoms): 114 s on 16 vCPUs (AMD EPYC).", "r²SCAN+rVV10 relaxation of a slab, 5 runs (68 to 164 atoms): 73 to 556 s each on 16 vCPUs (AMD EPYC).", "r²SCAN+rVV10 levels of a slab (164 atoms): 188 s on 16 vCPUs (Intel Xeon)."]}